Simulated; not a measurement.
{"formula": "CrNi2Rh", "space_group": "Pmm2", "property": "relaxed structure and formation energy", "method": {"name": "r²SCAN", "program": "dft", "known_error": "On magnetic metals in our tests, it missed measured formation enthalpies by 0.08 eV per atom and volumes by 2% on average. Its competing phases and elements may have used any of our builds. Put on one zero, their energies agreed within 0.13 meV per atom in nine of ten, but about one magnetic run in fifty ended in another state."}, "notes": ["A learned potential took the relaxation's first steps, and DFT finished it. No distortion of lower symmetry was looked for, except any that an order of spins or orbitals brings, so the crystal may be unstable against one.", "The hull is built from a list of measured and predicted phases of these elements, in the same method. Most of those were relaxed by a learned potential and then loosely by DFT, which in a few left the potential's cell as it was.", "In our tests the cohesive energies of 22 transition metals missed by 0.4 eV per atom on average, and a compound carries its elements' errors in proportion.", "The states at the Fermi level are averaged over about 0.1 eV.", "A label such as Ni1 counts that element's sites, in the structure's order.", "The formation energy is relative to antiferromagnetic bcc Cr, ferromagnetic fcc Ni and fcc Rh.", "Our list of phases has no other structure of this formula, so none was compared.", "r²SCAN puts the magnetic metals Cr, Fe and Co too low in energy beside many of their compounds, so one that has been made can seem unstable, most of all where that element is among its competing phases. In our tests, the formation energies of CoSb, Co₂P, Zr₂Co, HfCo₂, FeGe, FeSi and Cr₃Si lay about 0.1 to 0.2 eV per atom above measured ones, but those of Pt's alloys with Cr or Fe (CrPt₃, FePt, FePt₃ and Fe₃Pt) lay about as far below.", "r²SCAN can give a metal moments that are too large, or that the real one lacks, and can choose the wrong order."], "structure": {"cell": {"a": 2.606, "b": 3.572, "c": 5.113}, "sites": [["Cr", "1a", 0, 0, 0], ["Ni", "1a", 0, 0, 0.4792], ["Ni", "1d", 0.5, 0.5, 0.2499], ["Rh", "1d", 0.5, 0.5, 0.7435]], "relaxed_in": "r²SCAN", "before_relaxation": {"source": "a calculated one from the Alexandria database", "space_group": "Pmm2", "cell": {"a": 2.6, "b": 3.572, "c": 5.14}, "sites": [["Cr", "1a", 0, 0, 0], ["Ni", "1a", 0, 0, 0.4713], ["Ni", "1d", 0.5, 0.5, 0.2437], ["Rh", "1d", 0.5, 0.5, 0.7462]]}}, "values": {"formation_energy_eV_per_atom": -0.004, "energy_above_hull_meV_per_atom": 71, "cohesive_energy_eV_per_atom": 4.56, "band_gap_eV": 0.0, "states_at_fermi_level_per_eV_per_atom": 0.98, "unenhanced_sommerfeld_coefficient_mJ_per_K2_per_mol_of_atoms": 2.32, "density_g_per_cm3": 9.5, "volume_Å3_per_atom": 11.9, "magnetic_order": "antiferromagnetic", "kind_of_order_is_decided_in_this_method": true, "net_moment_μB_per_formula_unit": 0.0, "dimensions_of_bonding": 3, "is_polar": true, "nearest_neighbours_Å": {"Cr–Ni": 2.45, "Ni–Ni": 2.5, "Ni–Rh": 2.52}, "neighbours": {"Cr": "6 Ni (1 at 2.45, 4 at 2.55 and 1 at 2.66 Å), 4 Rh at 2.57 Å and 2 Cr at 2.61 Å [cuboctahedron]", "Ni1": "2 Cr at 2.45 and 2.66 Å, 6 Ni (4 at 2.50 and 2 at 2.61 Å) and 4 Rh at 2.59 Å [cuboctahedron]", "Ni2": "6 Ni (4 at 2.50 and 2 at 2.61 Å), 2 Rh at 2.52 and 2.59 Å and 4 Cr at 2.55 Å [cuboctahedron]", "Rh": "6 Ni (1 at 2.52 and 5 at 2.59 Å), 4 Cr at 2.57 Å and 2 Rh at 2.61 Å [cuboctahedron]"}, "lowest_mixture_of_other_formulas": [{"formula": "CrRh", "space_group": "P4/mmm", "share_of_atoms": 0.5, "formation_energy_eV_per_atom": -0.15, "structure_is_by_analogy": true}, {"formula": "Ni", "share_of_atoms": 0.5}], "energy_above_that_mixture_meV_per_atom": 71}, "run_times": {"relaxation_and_ground_state": ["The learned potential PET-OMat, first guess at the structure, which DFT may not use (4 atoms): 7 s on 4 vCPUs (Intel Xeon).", "r²SCAN single point, 2 runs (4 atoms, spin-polarised): 95 s (210 k-points) and 3.9 min (630 k-points, light settings) on 4 vCPUs (Intel Xeon).", "r²SCAN relaxation, 5 runs (spin-polarised): from 15 s (4 atoms, 800 k-points, 7 steps) to 53 s (4 atoms, 4,212 k-points, 5 steps) on 16 vCPUs (Intel Xeon), summing to 2.9 min.", "r²SCAN single point, 16 runs (light settings): from 11 s (4 atoms, 630 k-points) to 64 s (8 atoms, 384 k-points, spin-polarised) on 4 vCPUs (Intel Xeon), summing to 7.4 min.", "r²SCAN single point, 2 runs (spin-polarised): 25 s (16 atoms, 160 k-points, light settings) and 43 s (8 atoms, 960 k-points) on 16 vCPUs (Intel Xeon).", "r²SCAN single point with band energies (8 atoms, 960 k-points, bands at 382 k-points, spin-polarised): 24 s on 16 vCPUs (AMD EPYC).", "Together these used 2.0 vCPU-hours."]}}